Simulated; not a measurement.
{"formula": "MnIn3Br5", "space_group": "I4/mcm", "property": "altermagnetism and spin splitting", "method": {"name": "r²SCAN+U+rVV10 (U = 1.7 eV on Mn)", "program": "dft", "known_error": "Its classing of a given order agreed with a second analysis for all 137 antiferromagnets in our tests, so it is as sure as the calculated order and structure."}, "notes": ["The remaining notes are on the crystal's structure and ground state.", "In our tests on five chlorides and bromides, the gap in r²SCAN with a U was up to 1.5 eV too narrow.", "r²SCAN+U+rVV10 can choose the wrong magnetic order, or give one to a crystal that really has none."], "structure": {"cell": {"a": 8.257, "c": 16.106}, "sites": [["Mn", "4b", 0, 0.5, 0.25], ["In", "4a", 0, 0, 0.25], ["In", "8h", 0.1458, 0.6458, 0], ["Br", "4c", 0, 0, 0], ["Br", "16l", 0.1672, 0.6672, 0.3483]], "relaxed_in": "r²SCAN+U+rVV10 (U = 1.7 eV on Mn)", "starting_structure": "a calculated one from the Alexandria database"}, "values": {"is_altermagnet": false, "largest_spin_moment_within_a_sphere_μB": 4.41}, "ground_state": {"method": "r²SCAN+U+rVV10", "program": "dft", "energy_above_hull_meV_per_atom": 41, "magnetic_order": "antiferromagnetic"}, "notes_on_the_results": {"notes": ["In the calculated order, spins are opposed in all of the Mn–Mn pairs at 5.84 Å and in all at 8.05 Å. The real crystal's pattern can be another.", "It isn't an altermagnet, since an inversion takes one spin's atoms to the other's, which makes the two spins' bands the same at every k-point. None of the orders that were searched is one."]}}